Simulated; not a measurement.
{"formula": "TbB12", "space_group": "Fm-3m", "property": "plasma frequency and Fermi velocity", "method": {"name": "r²SCAN", "program": "Our DFT code and BoltzTraP2 26.3.1", "known_error": "In our tests on 28 metals, its plasma frequencies missed the measured ones by 13% in the median and were mostly too high, most of all in the magnets Fe and FeSn, at 1.7 and 2.6 times the measured."}, "notes": ["BoltzTraP2 interpolated the bands from 73 irreducible k-points. The sums over the Fermi surface are at 300 K, without spin–orbit coupling. The plasma frequency is Drude's, unscreened. All electrons are taken to have one mean free path λ, which isn't calculated. Correlations that make electrons heavier are left out.", "The remaining notes are on the crystal's structure and ground state.", "Tb is calculated as trivalent, with its 4f electrons held in the core, so their moment and levels are left out. Its PAW file is pslibrary's, regenerated with an added f projector that was set by agreement with VASP."], "structure": {"cell": {"a": 7.497}, "sites": [["Tb", "4a", 0, 0, 0], ["B", "48i", 0.5, 0.1688, 0.1688]], "relaxed_in": "r²SCAN", "starting_structure": "a calculated one from the Materials Project"}, "values": {"plasma_frequency_eV": 5.36, "rms_fermi_velocity_1e5_m_per_s": 10.9, "resistivity_times_mean_free_path_1e-16_ohm_m2": 18.6}, "ground_state": {"method": "r²SCAN", "program": "our DFT code", "energy_above_hull_meV_per_atom": 0, "magnetic_order_without_4f_moments": "none"}, "run_times": {"this_property": ["Our DFT code, r²SCAN single point with band energies, 2 runs (13 atoms, 432 k-points): 6 s (bands at 35 k-points) and 7 s (bands at 73 k-points) on 4 vCPUs (AMD EPYC).", "Our DFT code, r²SCAN single point with band energies (13 atoms, 432 k-points, bands at 320 k-points): 6 s on 16 vCPUs (AMD EPYC).", "BoltzTraP2, band interpolation and Boltzmann transport, 2 runs (13 atoms, 2 bands): 7 s (35 irreducible k-points) and 8 s (73 irreducible k-points) on 4 vCPUs (AMD EPYC).", "Together these used 3.5 vCPU-minutes."]}}